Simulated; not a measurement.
{"material": "amorphous Si₅₆B₂₅P₁₀Li₉ oxide", "nominal_atomic_percent": {"B": 8.96, "Li": 3.23, "O": 64.16, "P": 3.58, "Si": 20.07}, "how_its_cells_were_made": "The learned potential PET-MAD-S 1.6 cooled 6 melts of about 101 atoms (starting temperature 4100 to 4400 K) at 110 to 120 K/ps, with its pressure corrected to DFT's, to 45% of their starting temperature, and then to 300 K in a few ps. VASP, in r²SCAN+rVV10 without spin, then relaxed each glass's atoms and volume at 0 K. Springs kept the hot anions from pairing. So fast a quench leaves more disorder than a real glass has, and the composition may really crystallise or unmix.", "cell": "Number 1 of 6. One cell's values scatter about the glass's.", "atoms_in_the_cell": {"B": 9, "Li": 3, "O": 65, "P": 4, "Si": 20}, "structure": {"method": "A learned potential's quench, last relaxed in r²SCAN+rVV10 by our DFT code.", "cubic_cell_side_angstrom": 11.293, "positions_angstrom": {"B": [[6.48, 10.57, 10.65], [9.13, 3.01, 7.33], [5.09, 4.59, 9.66], [9.22, 9.5, 5.67], [11.01, 5.86, 2.11], [8.85, 7.0, 5.71], [8.56, 10.3, 9.66], [8.83, 6.75, 3.1], [2.24, 6.11, 10.78]], "Li": [[11.18, 10.63, 1.09], [6.34, 10.67, 2.23], [0.35, 1.65, 10.18]], "O": [[3.24, 6.0, 5.1], [5.04, 3.45, 8.84], [7.58, 11.13, 3.43], [8.18, 0.01, 8.8], [2.78, 7.09, 0.26], [9.04, 6.58, 4.44], [1.28, 2.65, 0.7], [6.99, 4.44, 1.86], [9.68, 9.6, 9.45], [4.11, 3.76, 4.35], [7.65, 7.43, 2.74], [10.29, 3.48, 4.84], [2.91, 7.33, 2.9], [7.74, 10.07, 10.73], [2.02, 4.87, 0.08], [5.79, 6.68, 1.24], [9.63, 6.31, 2.15], [0.13, 3.6, 10.11], [0.6, 8.49, 9.9], [5.78, 4.82, 6.57], [11.04, 4.68, 1.1], [1.67, 3.98, 4.95], [4.88, 0.51, 7.75], [1.38, 0.36, 1.94], [4.35, 2.21, 0.95], [8.83, 6.06, 6.71], [2.78, 2.37, 2.87], [0.01, 5.56, 6.06], [4.0, 8.5, 5.07], [3.85, 0.67, 10.16], [0.04, 2.34, 2.89], [9.44, 9.69, 4.33], [1.8, 9.21, 1.52], [3.29, 4.2, 6.76], [5.64, 2.28, 5.97], [10.01, 3.97, 7.74], [9.8, 10.89, 2.18], [2.9, 10.4, 3.66], [5.78, 2.41, 2.96], [3.84, 10.94, 1.31], [8.62, 2.69, 2.83], [2.42, 10.26, 6.18], [3.25, 9.88, 8.6], [8.79, 8.3, 6.13], [7.16, 3.99, 4.51], [0.23, 5.38, 3.37], [0.17, 11.14, 10.64], [5.61, 4.66, 10.89], [9.48, 10.48, 6.58], [1.63, 8.06, 7.54], [10.86, 6.49, 8.4], [4.85, 11.06, 5.29], [1.9, 6.26, 9.49], [6.06, 0.2, 0.3], [7.21, 0.33, 6.44], [4.6, 5.65, 8.88], [4.37, 4.52, 1.94], [9.48, 1.69, 7.34], [9.68, 0.89, 4.35], [0.55, 6.92, 1.61], [7.85, 3.32, 6.96], [5.4, 6.81, 3.68], [5.64, 10.14, 9.66], [5.68, 8.93, 2.32], [0.68, 10.42, 8.16]], "P": [[3.11, 4.44, 5.21], [9.06, 10.98, 3.46], [6.14, 7.55, 2.49], [0.7, 4.01, 0.12]], "Si": [[11.26, 9.98, 9.59], [3.87, 7.19, 4.16], [8.59, 0.33, 7.27], [5.65, 0.71, 6.35], [3.58, 10.07, 5.07], [4.63, 4.54, 7.66], [10.24, 5.5, 7.29], [1.99, 9.65, 7.61], [9.95, 2.35, 3.71], [1.98, 7.59, 1.6], [0.9, 7.32, 8.81], [5.67, 5.04, 1.14], [4.28, 2.96, 2.48], [2.53, 10.51, 2.12], [4.5, 0.76, 0.34], [4.38, 10.94, 9.01], [7.14, 3.32, 3.03], [1.4, 1.95, 2.16], [6.64, 3.57, 5.97], [0.15, 4.64, 4.75]]}}, "density": {"method": "The volume that VASP's r²SCAN+rVV10 gave after the learned potential's quench.", "known_error": "It was 4% from the measured density (root mean square) in 45 oxide glasses and dense films.", "g_per_cm3": 2.13}, "thermal_conductivity": {"method": "Calculated by the harmonic theory of Allen and Feldman, in r²SCAN+rVV10 without spin, by our plane-wave PAW DFT code. That relaxed the cell's atoms again at its volume, to 0.003 eV/Å, and found its force constants by perturbation theory, at 500 eV and Γ. They were interpolated to 4×4×4 wavevectors, with the long-ranged forces of the Born charges. A mode's diffusivity sums its couplings to the others by the heat flux, and we gave that sum's delta function a Gaussian's standard deviation of 1.6 meV, which is four spacings of the lower half of the modes. The modes have Bose–Einstein statistics, and the structure is frozen at every temperature. Anharmonicity, the long free paths of sound waves, any electrons' heat and a film's interfaces are left out.", "known_error": "It usually reads low, and it failed its check on films. For about 55 bulk oxide glasses at room temperature, it gave a median 0.8 of the measured value, and 0.65 to 1.1 for eight in ten. About a quarter of those were measured as diffusivities, which we multiplied by our own heat capacities. For 19 oxide and nitride films the median was 0.8 too, but that range was 0.5 to 1.6, and it predicted the changes between one laboratory's films no better than assuming none. In–Zn and In–Ga–Zn oxides read 0.45 to 0.75, and no oxide of Hf or Zr could be checked. Other temperatures are nearly unchecked, and the cold values can be much lower still, as Si₃N₄'s was at 100 K.", "at_300_k_w_per_m_k": 0.755, "along_x_y_and_z_at_300_k_w_per_m_k": [0.732, 0.771, 0.761], "by_temperature_w_per_m_k": {"100 K": 0.377, "150 K": 0.516, "200 K": 0.618, "250 K": 0.695, "300 K": 0.755, "400 K": 0.839, "500 K": 0.894, "600 K": 0.931}}, "dielectric_response": {"method": "Perturbation theory in r²SCAN+rVV10 by our DFT code, on a shifted 2×2×2 mesh, with the ions' part from the harmonic modes at Γ. One soft mode can dominate that part in a cell.", "known_error": "These weren't themselves checked against measurements. In 356 oxide cells both constants were a median 2% above those of a method in VASP, whose static constant erred by about 25% against measured oxides. That one was 1.6 to 1.8 times too high for five of nine films with much La or Zr, and only 0.4 to 0.6 of the four highest measured constants, those of Nb₂O₅, SrTa₂O₆, LaLuO₃ and a bismuth borate.", "electronic_dielectric_constant": 2.14, "static_dielectric_constant": 4.19, "mean_born_charges_e": {"B": 2.27, "Li": 1.07, "O": -1.56, "P": 3.38, "Si": 3.22}}, "run_times": ["r²SCAN+rVV10 relaxation, perturbation theory with a field and Allen–Feldman sums in our DFT code (101 atoms): 484 s on 16 vCPUs (AMD EPYC)."]}